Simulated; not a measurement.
{"material": "amorphous Nb₀.₆Si₀.₄O₁.₉₇N₀.₂₂ on GaN", "family": "amorphous insulators on GaN and silicon carbide", "design": {"channel": "GaN", "host": "Nb", "guest": "Si", "share": 0.4, "nitrogen": 0.1}, "what": "one cell of amorphous Nb₀.₆Si₀.₄O₁.₉₇N₀.₂₂", "formula": "Nb19N7O63Si13", "method": "Quenched from the melt with the learned potential PET-MAD, which also gave the vibrations, and relaxed with its cell in r²SCAN (our DFT code). The gap with vibrations is from one snapshot, so its difference from the gap at rest is noisy. A gap is at Γ. It passes over one filled level for every 20 anions, and up to as many empty ones that are spread over fewer than ten atoms. The optical permittivity is from r²SCAN in VASP.", "check_against_measurements": {"summary": "Barriers for holes were compared with 18 photoemission values from three groups, mostly of simple oxides on GaN. A change of insulator within one group's values was 0.63 eV off, against 1.03 eV for predicting no change, but among the metal oxides alone it was hardly better than predicting no change. Barriers for electrons failed the same check (1.6 eV off, no better than no change), and oxynitrides, the interface's own dipole and the other properties are unchecked.", "properties": {"barrier for holes": {"bar": "missed, with an error in a change of 0.63 eV, where 0.5 was allowed and predicting no change gives 1.03", "least_change_taken_as_resolved": "0.65 eV"}}, "failed": {"barrier for electrons": "an error in a change of 1.63 eV, against a bar of 0.50 and 1.60 for predicting no change"}}, "known_limit": "Against 12 measured cases on GaN and SiC, ten of this method's conduction edges were within about 0.8 eV, as often high as low. MgO's was about 3 eV too low, and that of an oxide of Al and Ti 1.5 eV too high. So a change in the barrier for electrons between insulators was no better than predicting none.", "caveats": ["By our own rule, a cell is partly crystallised if its cations' strongest Bragg peak is over half a perfect crystal's. Glassy ones have 0.15 to 0.4 of it, and some lie between.", "The hybrid's gaps of these glasses can miss those of real films by about 2 eV either way. Silica's is 9.9 eV against a measured 8.9 (Afanas'ev and Stesmans, 2000), and MgO's barriers on GaN are 2.3 eV for holes and 0.1 for electrons, against a measured 1.2 and 2.8 (Supardan and colleagues, 2019)."], "quench_ps": 13.8, "partly_crystallised": false, "gap_ev": {"r2scan": 3.353, "hse06": 4.288, "dielectric_dependent_pbe0": 5.585, "dielectric_dependent_pbe0_with_vibrations": 5.415}, "cations": {"Nb": {"anions_around": 5.263, "median_bond_angstrom": 1.935}, "Si": {"anions_around": 4.0, "median_bond_angstrom": 1.628}}, "largest_force_left_ev_angstrom": 0.06, "structure_from_learned_potential": {"lattice_angstrom": [[12.014, 0.0, 0.0], [0.0, 12.014, 0.0], [0.0, 0.0, 12.014]], "sites_fractional": [["Nb", 0.1722, 0.9481, 0.543], ["Nb", 0.9603, 0.9369, 0.1756], ["O", 0.3914, 0.9137, 0.9781], ["O", 0.5559, 0.5697, 0.9675], ["Si", 0.6766, 0.2688, 0.5709], ["O", 0.1671, 0.7913, 0.5476], ["O", 0.0733, 0.0007, 0.0598], ["Si", 0.3711, 0.1779, 0.1441], ["O", 0.0163, 0.9386, 0.3064], ["O", 0.8203, 0.8345, 0.8036], ["Nb", 0.2454, 0.9656, 0.0264], ["N", 0.614, 0.9245, 0.019], ["O", 0.2018, 0.4399, 0.1488], ["Si", 0.0962, 0.6924, 0.6103], ["Si", 0.0065, 0.1895, 0.2725], ["Nb", 0.9082, 0.8828, 0.6629], ["O", 0.6797, 0.0195, 0.794], ["O", 0.7032, 0.2464, 0.4411], ["O", 0.8379, 0.5926, 0.7021], ["O", 0.0003, 0.7902, 0.1305], ["Nb", 0.9415, 0.3846, 0.9279], ["O", 0.6819, 0.6097, 0.2761], ["O", 0.0867, 0.3811, 0.9756], ["O", 0.011, 0.5322, 0.3224], ["O", 0.1051, 0.6158, 0.0493], ["O", 0.6388, 0.6383, 0.5205], ["O", 0.0404, 0.6183, 0.5126], ["N", 0.3082, 0.2826, 0.5252], ["Nb", 0.3995, 0.2993, 0.6469], ["O", 0.3379, 0.1322, 0.2674], ["Si", 0.2325, 0.0494, 0.2906], ["Si", 0.945, 0.6044, 0.4205], ["N", 0.7363, 0.1062, 0.0045], ["Si", 0.6169, 0.6462, 0.8732], ["Si", 0.7732, 0.1712, 0.3537], ["O", 0.9993, 0.7452, 0.9203], ["O", 0.0326, 0.3105, 0.217], ["O", 0.8907, 0.7102, 0.3586], ["N", 0.3358, 0.2013, 0.7531], ["Si", 0.4631, 0.6054, 0.0603], ["Si", 0.0761, 0.7471, 0.0298], ["O", 0.2093, 0.4999, 0.8456], ["O", 0.2649, 0.4657, 0.3446], ["O", 0.7613, 0.0416, 0.3933], ["Nb", 0.2178, 0.099, 0.7503], ["O", 0.2886, 0.1252, 0.0532], ["O", 0.074, 0.1709, 0.7853], ["O", 0.8954, 0.964, 0.9635], ["O", 0.0194, 0.9583, 0.5681], ["O", 0.957, 0.1916, 0.9679], ["Nb", 0.8252, 0.2012, 0.0877], ["O", 0.3836, 0.3109, 0.1579], ["Nb", 0.1968, 0.5033, 0.0035], ["Si", 0.2278, 0.4923, 0.713], ["O", 0.4701, 0.5443, 0.1798], ["O", 0.5484, 0.2521, 0.6087], ["Nb", 0.4009, 0.4285, 0.2643], ["O", 0.2459, 0.9875, 0.4102], ["N", 0.7293, 0.1815, 0.2154], ["Nb", 0.0163, 0.0573, 0.9138], ["O", 0.26, 0.9611, 0.6712], ["O", 0.5999, 0.9879, 0.2564], ["O", 0.9309, 0.5326, 0.8937], ["O", 0.9064, 0.203, 0.3628], ["O", 0.8304, 0.3545, 0.0366], ["O", 0.1916, 0.8118, 0.0168], ["O", 0.7001, 0.3994, 0.6022], ["Nb", 0.1527, 0.2804, 0.5506], ["Si", 0.5042, 0.8376, 0.9864], ["Nb", 0.9115, 0.1924, 0.7027], ["O", 0.1459, 0.3967, 0.6581], ["O", 0.6173, 0.5859, 0.7505], ["O", 0.5518, 0.768, 0.8759], ["O", 0.494, 0.3886, 0.3639], ["O", 0.9188, 0.0369, 0.76], ["N", 0.177, 0.0122, 0.8831], ["O", 0.8296, 0.5553, 0.4762], ["O", 0.4945, 0.1392, 0.101], ["O", 0.9841, 0.2347, 0.5819], ["O", 0.685, 0.8304, 0.3722], ["Nb", 0.7117, 0.5518, 0.624], ["Nb", 0.1195, 0.4281, 0.2867], ["Nb", 0.6225, 0.0594, 0.1193], ["O", 0.8001, 0.9316, 0.2053], ["O", 0.1233, 0.1315, 0.3044], ["O", 0.8083, 0.8442, 0.5677], ["O", 0.3413, 0.5662, 0.0128], ["O", 0.1655, 0.1223, 0.5892], ["N", 0.9959, 0.7492, 0.6948], ["O", 0.4732, 0.7394, 0.0758], ["Nb", 0.7313, 0.6799, 0.389], ["Nb", 0.8892, 0.6844, 0.8263], ["O", 0.7479, 0.6634, 0.9036], ["O", 0.1899, 0.6126, 0.6667], ["Nb", 0.7368, 0.9539, 0.9063], ["O", 0.1032, 0.3351, 0.4157], ["Si", 0.7157, 0.9434, 0.3132], ["O", 0.3553, 0.4499, 0.6901], ["O", 0.9428, 0.1167, 0.1746], ["O", 0.2368, 0.9594, 0.1909], ["O", 0.8987, 0.3238, 0.7891], ["O", 0.764, 0.1957, 0.6453]]}, "structure_after_r2scan": {"lattice_angstrom": [[11.958, -0.005, 0.527], [-0.005, 12.12, -0.29], [0.527, -0.29, 12.322]], "sites_fractional": [["Nb", 0.1799, 0.9512, 0.5402], ["Nb", 0.9427, 0.9431, 0.1533], ["O", 0.3896, 0.9153, 0.9729], ["O", 0.5504, 0.5717, 0.9498], ["Si", 0.6808, 0.2724, 0.5827], ["O", 0.1833, 0.7956, 0.5542], ["O", 0.0673, 0.0083, 0.0515], ["Si", 0.3656, 0.1704, 0.1469], ["O", 0.9817, 0.9336, 0.2818], ["O", 0.8213, 0.8322, 0.8071], ["Nb", 0.2389, 0.9707, 0.0163], ["N", 0.6097, 0.9159, 0.0238], ["O", 0.1952, 0.4409, 0.1432], ["Si", 0.11, 0.6967, 0.6124], ["Si", 0.9959, 0.1848, 0.2735], ["Nb", 0.9062, 0.88, 0.6664], ["O", 0.6732, 0.0131, 0.8074], ["O", 0.6885, 0.2433, 0.4538], ["O", 0.8556, 0.5839, 0.7073], ["O", 0.9779, 0.7964, 0.1007], ["Nb", 0.9263, 0.3872, 0.937], ["O", 0.7297, 0.6067, 0.3004], ["O", 0.0681, 0.3886, 0.9841], ["O", 0.0273, 0.5218, 0.3319], ["O", 0.104, 0.6236, 0.054], ["O", 0.6611, 0.6418, 0.5303], ["O", 0.0697, 0.6182, 0.5125], ["N", 0.3244, 0.2884, 0.531], ["Nb", 0.3992, 0.3109, 0.6552], ["O", 0.312, 0.133, 0.2652], ["Si", 0.2129, 0.0409, 0.2836], ["Si", 0.9731, 0.606, 0.431], ["N", 0.7327, 0.0988, 0.0175], ["Si", 0.6186, 0.6515, 0.8654], ["Si", 0.7602, 0.1719, 0.3587], ["O", 0.0147, 0.7215, 0.9005], ["O", 0.0453, 0.2992, 0.2269], ["O", 0.9257, 0.7132, 0.3787], ["N", 0.3234, 0.2166, 0.7543], ["Si", 0.454, 0.6058, 0.0465], ["Si", 0.0723, 0.7453, 0.0127], ["O", 0.1927, 0.5039, 0.8486], ["O", 0.2791, 0.4599, 0.3318], ["O", 0.7521, 0.0429, 0.3903], ["Nb", 0.2194, 0.1026, 0.7445], ["O", 0.2921, 0.1228, 0.0524], ["O", 0.0674, 0.1607, 0.7797], ["O", 0.8969, 0.9626, 0.9591], ["O", 0.0268, 0.9567, 0.5768], ["O", 0.9516, 0.1913, 0.9738], ["Nb", 0.8113, 0.2021, 0.0987], ["O", 0.3838, 0.3026, 0.1549], ["Nb", 0.1874, 0.5027, 0.0042], ["Si", 0.2211, 0.4985, 0.7176], ["O", 0.4729, 0.5471, 0.158], ["O", 0.5529, 0.2648, 0.6342], ["Nb", 0.4172, 0.429, 0.2458], ["O", 0.2301, 0.9757, 0.3935], ["N", 0.7175, 0.1831, 0.2284], ["Nb", 0.0136, 0.0616, 0.9105], ["O", 0.2705, 0.9706, 0.6584], ["O", 0.5844, 0.9815, 0.2743], ["O", 0.9108, 0.5284, 0.9002], ["O", 0.8919, 0.2087, 0.3649], ["O", 0.815, 0.3528, 0.0494], ["O", 0.1831, 0.8185, 0.9965], ["O", 0.7146, 0.402, 0.6022], ["Nb", 0.1666, 0.2811, 0.5498], ["Si", 0.4976, 0.8373, 0.9835], ["Nb", 0.9088, 0.1888, 0.7052], ["O", 0.1473, 0.4028, 0.6571], ["O", 0.6316, 0.5933, 0.744], ["O", 0.5516, 0.7703, 0.8713], ["O", 0.5151, 0.3976, 0.3315], ["O", 0.9068, 0.0377, 0.7625], ["N", 0.1821, 0.0254, 0.879], ["O", 0.8558, 0.5604, 0.4907], ["O", 0.4911, 0.1181, 0.1211], ["O", 0.9949, 0.2354, 0.5923], ["O", 0.7012, 0.8303, 0.3686], ["Nb", 0.7348, 0.5533, 0.6193], ["Nb", 0.1339, 0.4154, 0.2887], ["Nb", 0.6204, 0.0409, 0.1341], ["O", 0.7762, 0.9451, 0.1907], ["O", 0.0973, 0.1122, 0.3083], ["O", 0.815, 0.8319, 0.5719], ["O", 0.3349, 0.5613, 0.0063], ["O", 0.1775, 0.1236, 0.5807], ["N", 0.9984, 0.7551, 0.6906], ["O", 0.4573, 0.7397, 0.0656], ["Nb", 0.7617, 0.6927, 0.406], ["Nb", 0.8902, 0.6808, 0.8243], ["O", 0.7444, 0.6707, 0.9035], ["O", 0.1902, 0.6187, 0.6762], ["Nb", 0.7352, 0.9549, 0.9099], ["O", 0.1276, 0.3244, 0.4157], ["Si", 0.7053, 0.9449, 0.3137], ["O", 0.3525, 0.4611, 0.6958], ["O", 0.9316, 0.1235, 0.174], ["O", 0.2218, 0.9581, 0.1768], ["O", 0.8925, 0.3118, 0.8038], ["O", 0.7668, 0.1985, 0.6451]]}, "run_times": ["r²SCAN and HSE06 on the channel's crystal in our DFT code (4 atoms): 11 s on 16 vCPUs (Intel Xeon).", "melt, quench and vibrations of the glass with PET-MAD, 6 runs (102 atoms): 2,163 to 2,194 s each on 4 vCPUs (AMD EPYC).", "r²SCAN relaxation of the glass in our DFT code, 6 runs (102 atoms): 288 to 821 s each on 16 vCPUs (Intel Xeon).", "levels of the glass in our DFT code, once with HSE06 and twice with dielectric-dependent PBE0, 6 runs (102 atoms): 334 to 805 s each on 16 vCPUs (Intel Xeon).", "melt and quench of the insulator on the channel with PET-MAD, 10 runs (288 atoms): 973 to 1,496 s each on 16 vCPUs (AMD EPYC, Intel Xeon).", "r²SCAN relaxation of the stack in our DFT code, 10 runs (378 atoms): 355 to 1,874 s each on 16 vCPUs (Intel Xeon)."]}